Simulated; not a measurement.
{"material": "A free film of tetragonal (P4₂/nmc) HfO2 with (101) faces, 6 layers of cations thick, at its crystal's own lattice, bare, doped with 1 × (2 Y for Hf and 1 O vacancy) in the cell", "series": ["A free film of HfO2, 6 layers of cations thick, with 4 in each, at its crystal's own lattice, doped with 1 × (2 Y for Hf and 1 O vacancy) in the cell. What changes is the phase and its face.", "A free film of tetragonal (P4₂/nmc) HfO2 with (101) faces, 6 layers of cations thick, at its crystal's own lattice, bare, doped with 1 × (a dopant's neutral group) in the cell. What changes is the dopant.", "A free film of a compound in the phase tetragonal (P4₂/nmc) with (101) faces, 6 layers of cations thick, at its crystal's own lattice, bare, doped with 1 × (2 Y for the host's cation and 1 O vacancy) in the cell. What changes is the compound.", "A free film of tetragonal (P4₂/nmc) HfO2 with (101) faces, 6 layers of cations thick, at its crystal's own lattice, with both faces ended alike, doped with 1 × (2 Y for Hf and 1 O vacancy) in the cell. What changes is the ending.", "A free film of tetragonal (P4₂/nmc) HfO2 with (101) faces, 6 layers of cations thick, at its crystal's own lattice, bare, doped with 1 × (2 Y for Hf and 1 O vacancy) in the cell. What changes is the cell, in which a larger one dilutes the dopants."], "method": "Plane-wave PAW DFT in VASP 6.6.1, with static nuclei and a 600 eV cutoff, on a neutral periodic film of Hf22Y2O47 with 14 Å of vacuum and a dipole correction. It was cut from the crystal's r²SCAN+rVV10 structure (indexed on a cell of 3.565, 3.565 and 5.157 Å at 90.0°, 90.0° and 90.0°), with a face of 7.131 × 7.212 Å at 60.4°. Energies are on a 1×2 k-mesh that is shifted off Γ. Levels are on a 2×2 one with Γ, which can miss a band's edge, and so are HSE06's energies, as differences from r²SCAN+rVV10's. One-shot HSE06 is HSE06's energy and levels on r²SCAN+rVV10's orbitals, without self-consistency. There is no vibrational energy, substrate or electrode. The cell has 24 cation sites, 4 in each layer, so the dopants aren't dilute. At each depth the learned potential PET-MAD, with an electrostatic term of ours, searched their sites and surroundings, from the undoped film's r²SCAN+rVV10 structure. The dopants stay in the named layers of cations, or for an anion beside them, and anything that only balances their charge may lie about a layer further. The middle is only 2 layers under a face's, so it isn't the bulk. It is both central layers, which dopants may share, so the sign of the vacuum's step there can depend on which the search took. r²SCAN+rVV10 relaxed the lowest few, with every atom free and steps from PET-MAD, and the other functionals' values are single points on the lowest that keeps the phase, or failing that the lowest. For the solution energy the undoped film takes up 2 cations of bixbyite Y2O3 and gives off 2 cations of monoclinic HfO2. By our own mark, a doped film keeps its phase if the bonds of the half of its cations that lie furthest from the dopants are, as vectors, within 0.16 Å of the undoped film's on average.", "known_errors": ["r²SCAN+rVV10's segregation energies, against 4 estimated from annealed surfaces (Y in ZrO2 and Al2O3, Ca in MgO and Mg in Al2O3): 143% off on average (our mark is 50%), and 3 are too large in size; 4 of 4 have the right sign. This missed our marks. Their trends across dopants, and the solution energies, are unchecked.", "The crystals' ionisation energies in HSE06, one-shot or self-consistent, against 9 from photoemission on oxides and GaN: 7% off on average (our mark is 10%), and 3 are too large in size; the changes between them are 71% off (mark 50%), and 24 of 27 go the right way. This missed our marks.", "A search with twice the effort, from another seed, found a lower form, by over 0.05 eV a cell, in 3 of 35 of the dopants' depths that keep their phase. The largest gain was 1.05 eV a cell, or 70% of their mean solution energy.", "In PBEsol, Quantum ESPRESSO's energies for each area differ from VASP's by 1.1% on average, in 82 of our bare films.", "On average over the 348 of our bare HfO2 films that had both, one-shot HSE06 differs from self-consistent HSE06 by 0.3% in the energy for each area, +0.05 eV (+0.6%) in the ionisation energy and +0.13 eV (+2.5%) in the gap.", "Another code, our DFT code, with its own PAW files, puts the polar, antipolar and tetragonal crystals' r²SCAN+rVV10 energies over the monoclinic's within 2.1 meV per cation of VASP's, and within 3.5%.", "A dopant's own empty level may be further off. One-shot gaps are wider than self-consistent ones by 10% in TiO2, 32% in CeO2, and within 5% of them in our other compounds that had both.", "A doped film often has several nearly tied forms, and which is lowest can change the vacuum's step by 1 eV, or as much as its whole size."], "doubts": ["Some of these results are doubtful; see the notes after them."], "thickness_at_the_crystal's_density_nm": 1.76, "segregation_energy_eV_per_Y": {"about": "The film's energy with the dopants there, over that with them in its middle.", "in the top layer": {"r²SCAN+rVV10": -0.721, "r²SCAN": -0.683, "PBEsol": -0.595, "LDA": -0.632, "one-shot HSE06": -0.666, "methods_agree_on_the_sign": "yes"}, "in the second layer": {"r²SCAN+rVV10": -0.492, "r²SCAN": -0.49, "PBEsol": -0.469, "LDA": -0.484, "one-shot HSE06": -0.501, "methods_agree_on_the_sign": "yes"}}, "about_the_edges": "Against the vacuum beside each face. The film's own edges are its last filled and first empty levels, wherever in the film they lie.", "the_undoped_film's_own_edges_eV": {"r²SCAN+rVV10": {"top": {"ionisation_energy": 7.16, "electron_affinity": 2.4}, "bottom": {"ionisation_energy": 7.15, "electron_affinity": 2.4}, "gap": 4.76}, "one-shot HSE06": {"top": {"ionisation_energy": 7.91, "electron_affinity": 1.93}, "bottom": {"ionisation_energy": 7.9, "electron_affinity": 1.93}, "gap": 5.97}}, "about_the_sites": "Coordinations are Hoppe's effective ones, with their weighted bond lengths, and charges are Bader's. A vacancy's place is the undoped film's O site that is left over when the others are paired with the doped film's anions. Those often move so that two or more sites share the vacancy, and another of them, a few Å away, could then as well have been given.", "with_the_dopants": {"in the top layer": {"search": "PET-MAD relaxed 882 starts, of which 430 left the phase, and r²SCAN+rVV10 relaxed 5. Of PET-MAD's starts, 8 came from the forms that like dopants or hosts take. The others ended -0.85 (out of the phase), -0.84 (out of the phase), -0.84 (out of the phase) and -0.20 (out of the phase) eV from this one.", "r²SCAN+rVV10_change_in_the_bonds_far_from_them_A": 0.02, "that_change_in_each_layer_from_the_top_A": [0.4, 0.43, 0.11, 0.04, 0.01, 0.01], "solution_energy_eV_per_Y": {"r²SCAN+rVV10": -0.895, "r²SCAN": -0.885, "PBEsol": -0.797, "LDA": -0.84, "one-shot HSE06": -0.895, "methods_agree_on_the_sign": "yes"}, "change_from_the_undoped_film_in_the_top's_vacuum_over_the_bottom's_eV": {"r²SCAN+rVV10": -0.11, "r²SCAN": -0.11, "PBEsol": -0.14, "LDA": -0.16}, "the_film's_own_edges_eV": {"r²SCAN+rVV10": {"top": {"ionisation_energy": 6.96, "electron_affinity": 2.46}, "bottom": {"ionisation_energy": 7.07, "electron_affinity": 2.58}, "gap": 4.49}, "one-shot HSE06": {"top": {"ionisation_energy": 7.71, "electron_affinity": 1.99}, "bottom": {"ionisation_energy": 7.82, "electron_affinity": 2.11}, "gap": 5.72}}, "r²SCAN+rVV10_sites": [{"what": "Y", "depth_under_the_top_layer_A": 0.06, "coordination": 6.4, "bond_A": 2.338, "bader_charge_e": 2.26}, {"what": "Y", "depth_under_the_top_layer_A": 0.06, "distances_to_those_before_A": [3.5], "coordination": 6.4, "bond_A": 2.337, "bader_charge_e": 2.26}, {"what": "O vacancy", "depth_under_the_top_layer_A": 2.12, "distances_to_those_before_A": [4.05, 4.06]}]}, "in the second layer": {"search": "PET-MAD relaxed 805 starts, of which 243 left the phase, and r²SCAN+rVV10 relaxed 4. Of PET-MAD's starts, 9 came from the forms that like dopants or hosts take. The others ended -0.48 (out of the phase), +0.00 and +0.00 eV from this one.", "r²SCAN+rVV10_change_in_the_bonds_far_from_them_A": 0.03, "that_change_in_each_layer_from_the_top_A": [0.52, 0.33, 0.11, 0.06, 0.03, 0.02], "solution_energy_eV_per_Y": {"r²SCAN+rVV10": -0.666, "r²SCAN": -0.692, "PBEsol": -0.671, "LDA": -0.692, "one-shot HSE06": -0.729, "methods_agree_on_the_sign": "yes"}, "change_from_the_undoped_film_in_the_top's_vacuum_over_the_bottom's_eV": {"r²SCAN+rVV10": -1.14, "r²SCAN": -1.14, "PBEsol": -1.05, "LDA": -1.04}, "the_film's_own_edges_eV": {"r²SCAN+rVV10": {"top": {"ionisation_energy": 6.01, "electron_affinity": 1.86}, "bottom": {"ionisation_energy": 7.16, "electron_affinity": 3.0}, "gap": 4.15}, "one-shot HSE06": {"top": {"ionisation_energy": 6.76, "electron_affinity": 1.59}, "bottom": {"ionisation_energy": 7.9, "electron_affinity": 2.74}, "gap": 5.17}}, "r²SCAN+rVV10_sites": [{"what": "Y", "depth_under_the_top_layer_A": 2.94, "coordination": 7.6, "bond_A": 2.326, "bader_charge_e": 2.26}, {"what": "Y", "depth_under_the_top_layer_A": 2.97, "distances_to_those_before_A": [3.59], "coordination": 7.6, "bond_A": 2.31, "bader_charge_e": 2.26}, {"what": "O vacancy", "depth_under_the_top_layer_A": 0.76, "distances_to_those_before_A": [4.02, 4.17]}]}, "in the middle": {"search": "PET-MAD relaxed 601 starts, of which 578 left the phase, and r²SCAN+rVV10 relaxed 4. Of PET-MAD's starts, 11 came from the forms that like dopants or hosts take. The others ended -0.78 (out of the phase), +0.00 and +0.12 (out of the phase) eV from this one.", "r²SCAN+rVV10_change_in_the_bonds_far_from_them_A": 0.13, "that_change_in_each_layer_from_the_top_A": [0.36, 0.53, 0.36, 0.11, 0.03, 0.02], "solution_energy_eV_per_Y": {"r²SCAN+rVV10": -0.174, "r²SCAN": -0.202, "PBEsol": -0.202, "LDA": -0.208, "one-shot HSE06": -0.229, "methods_agree_on_the_sign": "yes"}, "change_from_the_undoped_film_in_the_top's_vacuum_over_the_bottom's_eV": {"r²SCAN+rVV10": -0.42, "r²SCAN": -0.42, "PBEsol": -0.37, "LDA": -0.37}, "the_film's_own_edges_eV": {"r²SCAN+rVV10": {"top": {"ionisation_energy": 6.75, "electron_affinity": 2.35}, "bottom": {"ionisation_energy": 7.16, "electron_affinity": 2.77}, "gap": 4.39}, "one-shot HSE06": {"top": {"ionisation_energy": 7.49, "electron_affinity": 1.95}, "bottom": {"ionisation_energy": 7.91, "electron_affinity": 2.36}, "gap": 5.55}}, "r²SCAN+rVV10_sites": [{"what": "Y", "depth_under_the_top_layer_A": 5.81, "coordination": 7.3, "bond_A": 2.312, "bader_charge_e": 2.25}, {"what": "Y", "depth_under_the_top_layer_A": 5.81, "distances_to_those_before_A": [3.52], "coordination": 7.3, "bond_A": 2.311, "bader_charge_e": 2.25}, {"what": "O vacancy", "depth_under_the_top_layer_A": 3.57, "distances_to_those_before_A": [4.07, 4.07]}]}}, "r²SCAN+rVV10_structure_with_the_dopants_in_the_top_layer": {"cell_A": [[7.131, 0.0, 0.0], [3.565, 6.269, 0.0], [0.0, 0.0, 30.4]], "fractional_positions": {"O": "0.6141 0.2777 0.7700; 0.1326 0.7242 0.7667; 0.6507 0.7235 0.7665; 0.1081 0.2901 0.7544; 0.7927 0.9217 0.7128; 0.3159 0.8741 0.7060; 0.3317 0.4449 0.7032; 0.7283 0.4436 0.7030; 0.9568 0.5918 0.6663; 0.4722 0.0812 0.6584; 0.9528 0.0811 0.6582; 0.1217 0.2629 0.6191; 0.5834 0.3389 0.6173; 0.1676 0.7260 0.6171; 0.6125 0.7262 0.6170; 0.7771 0.9522 0.5778; 0.2791 0.9476 0.5694; 0.8144 0.3978 0.5631; 0.2936 0.3980 0.5631; 0.4497 0.6066 0.5268; 0.9367 0.6324 0.5243; 0.4869 0.0545 0.5172; 0.9647 0.0545 0.5172; 0.1136 0.2791 0.4774; 0.6125 0.2810 0.4771; 0.1483 0.7178 0.4694; 0.6398 0.7179 0.4694; 0.7839 0.9383 0.4304; 0.2801 0.9457 0.4295; 0.8137 0.3825 0.4207; 0.3102 0.3825 0.4207; 0.9506 0.6052 0.3813; 0.4510 0.6044 0.3813; 0.4816 0.0462 0.3733; 0.9783 0.0462 0.3733; 0.1196 0.2667 0.3329; 0.6182 0.2696 0.3324; 0.1464 0.7133 0.3248; 0.6472 0.7132 0.3248; 0.2883 0.9303 0.2868; 0.7875 0.9318 0.2864; 0.3147 0.3747 0.2792; 0.8166 0.3746 0.2792; 0.4569 0.5925 0.2362; 0.9557 0.5950 0.2359; 0.4784 0.0475 0.2300; 0.9816 0.0473 0.2300", "Hf": "0.4633 0.5803 0.7456; 0.9515 0.6060 0.7384; 0.8011 0.9038 0.6449; 0.2825 0.9411 0.6400; 0.2886 0.4128 0.6396; 0.8046 0.4127 0.6395; 0.6256 0.2547 0.5461; 0.1299 0.7526 0.5460; 0.6234 0.7526 0.5460; 0.1292 0.2477 0.5436; 0.9608 0.5843 0.4501; 0.4640 0.5780 0.4492; 0.4630 0.0830 0.4490; 0.9600 0.0830 0.4490; 0.2994 0.9072 0.3544; 0.8006 0.9050 0.3537; 0.2964 0.4121 0.3523; 0.7975 0.4120 0.3523; 0.6359 0.2336 0.2603; 0.1385 0.2286 0.2600; 0.6313 0.7448 0.2569; 0.1305 0.7448 0.2569", "Y": "0.4599 0.0962 0.7383; 0.9498 0.0970 0.7383"}}, "notes_on_the_results": {"doubts": ["The film with the dopants in the top layer is only metastable. Another, in which the bonds far from them change by 0.49 Å, lies 0.85 eV a cell lower in r²SCAN+rVV10. No barrier towards the lower film was calculated, so this one may only rest on a shoulder on the way there.", "The film with the dopants in the second layer is only metastable. Another, in which the bonds far from them change by 0.49 Å, lies 0.48 eV a cell lower in r²SCAN+rVV10. No barrier towards the lower film was calculated, so this one may only rest on a shoulder on the way there.", "PET-MAD hasn't shown that the film with the dopants in the second layer returns to its phase with the host's own atoms put back, so its values may include a lasting rearrangement of the host.", "The film with the dopants in the middle is only metastable. Another, in which the bonds far from them change by 0.51 Å, lies 0.78 eV a cell lower in r²SCAN+rVV10. No barrier towards the lower film was calculated, so this one may only rest on a shoulder on the way there.", "With the dopants in the middle, the bonds of a face's layer change by 0.36 Å, though the film passes our mark, so the values that count from it include that rearrangement.", "The undoped film may have such a lower form too, whether or not its own record has found one, so this doesn't show that the dopants cause it."]}, "run_times": ["a crystal's r²SCAN+rVV10 relaxation in VASP, with steps from PET-MAD (12 atoms): 264 s on 8 vCPUs (AMD EPYC).", "a search of the faces with the learned potential PET-MAD, 2 runs (72 atoms): 217 to 561 s each on 16 vCPUs (AMD EPYC).", "a film's r²SCAN+rVV10 relaxation in VASP, with steps from PET-MAD, 18 runs (71 to 72 atoms): 608 to 2,478 s each on 16 vCPUs (AMD EPYC, Intel Xeon).", "a search of the dopants' sites with the learned potential PET-MAD, 12 runs (71 atoms): 263 to 2,338 s each on 32 vCPUs (AMD EPYC, Intel Xeon).", "a search of the dopants' sites with the learned potential PET-MAD, 6 runs (71 atoms): 104 to 246 s each on 8 vCPUs (AMD EPYC).", "a film's single points in VASP, in r²SCAN+rVV10, r²SCAN, PBEsol and the LDA, with Bader's charges by critic2, 4 runs (71 to 72 atoms): 1,341 to 2,522 s each on 16 vCPUs (AMD EPYC, Intel Xeon).", "a film's one-shot HSE06 single point in VASP, after one in r²SCAN+rVV10, 4 runs (71 to 72 atoms): 947 to 1,795 s each on 32 vCPUs (AMD EPYC, Intel Xeon).", "a crystal's single points in VASP, in r²SCAN+rVV10, r²SCAN, PBEsol and the LDA, with Bader's charges by critic2 (12 atoms): 244 s on 8 vCPUs (AMD EPYC).", "a crystal's one-shot HSE06 single point in VASP, after one in r²SCAN+rVV10, 2 runs (12 atoms): 135 to 234 s each on 8 vCPUs (AMD EPYC).", "a crystal's r²SCAN+rVV10 relaxation in VASP, with steps from PET-MAD (40 atoms): 1,171 s on 32 vCPUs (AMD EPYC).", "a crystal's single points in VASP, in r²SCAN+rVV10, r²SCAN, PBEsol and the LDA, with Bader's charges by critic2 (40 atoms): 1,337 s on 32 vCPUs (AMD EPYC).", "a crystal's one-shot HSE06 single point in VASP, after one in r²SCAN+rVV10 (40 atoms): 751 s on 16 vCPUs (AMD EPYC).", "a crystal's r²SCAN+rVV10 relaxation in VASP, with steps from PET-MAD (12 atoms): 473 s on 16 vCPUs (AMD EPYC).", "a crystal's single points in VASP, in r²SCAN+rVV10, r²SCAN, PBEsol and the LDA, with Bader's charges by critic2 (12 atoms): 176 s on 16 vCPUs (AMD EPYC)."]}